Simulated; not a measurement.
{"step": "N2O* → NO* + N*", "covered_by": "(EtCp)*, 4 in the cell, or 2.3 a nm²", "abbreviations": {"EtCp": "ethylcyclopentadienyl, C7H9"}, "face": "Mo(110)", "about": "Part of a network of reactions for the thermal atomic layer deposition of Mo on itself. The slab was cut from the crystal at rev-vdW-DF2's lattice (a = 3.149 Å), and is 6.7 Å thick, with its lowest 50% of atoms held. In rev-vdW-DF2's tests of this slab with Cl, CO and an adatom, a finer k-mesh than the energies' moved an energy of adsorption by up to 0.03 eV (1.5%), a wider cell (where the site was the same) by 0.02 eV (0.8%), and more held layers by 0.02 eV (0.9%), where the percentages are of those energies' mean size. ", "method": "Plane-wave PAW DFT in our DFT code. rev-vdW-DF2 made the structures and vibrations, from starts that learned potentials proposed, and r²SCAN+rVV10, optB88-vdW and RPBE are single points on those structures. optB88-vdW is close kin to rev-vdW-DF2, so their agreement shows little. RPBE has no dispersion, so it binds large fragments too weakly, to the slab and to each other. A star marks what is adsorbed. Energies are electronic, with no zero-point energy unless they say so. PET-MAD ran with D3 dispersion. The slab is Mo100, with its lowest 50 atoms held, in a cell of 1.75 nm² by 25 Å, with a dipole correction. Its k-mesh is 2×2 shifted for structures and 3×3 for energies, which are extrapolated from a Gaussian smearing of 0.2 eV. Each energy had a search for lower electronic states. rev-vdW-DF2's also tested for a magnet, and the other methods have spin only where it found one. In a bond or a structure the slab's atoms are marked (s) and the layer's (l), and z is from the slab's highest atom under the layer alone. Atoms count as bonded within 1.22 times the sum of their covalent radii plus 0.1 Å, and hollows of different stacking aren't told apart. Wavenumbers are with the slab held still, so by the reduced mass the stretch of a bond to one of its atoms is too low, by up to about half where that atom is much the lighter. The layer is held still too, so the stretch of a heavy atom's bond to one of its light atoms can be several times too low. The layer's copies are spectators, and whatever the equation names is added to them. Every structure has that same count, which stay whole on the slab but are arranged anew, and its energy is taken against the layer alone, as its own search arranged it, which needn't be the lowest way. What is added can squeeze the spectators into the rest of a small cell, which can cost more than on a wide face at this coverage. Only a metal atom that is added, bare or in a complex, may bond to spectators, and not if one of its ligands is their like. Any other bond to one counts as another species, and so as another step. Whether such a layer would form, or last at a process's temperature, isn't tested here. Each reactant and product is at its lowest found, in a cell of its own with the whole layer. But N2O* was sought by landing the free molecule, so a lower form may lie behind a barrier. A path may pass through such a form, and the values still count from the given one.", "the_layer_alone_in_rev-vdW-DF2": {"copies_by_their_bonds": {"C to 1 Mo; C to 2 Mo (×4)": 3, "C to 1 Mo (×2); C to 2 Mo; C to 3 Mo (×2)": 1}}, "search": "The learned potential PET-MAD began 18 scans and 40 guesses with the bonds half made, tried tops in 64 further arrangements of the spectators, and refined the lowest. Another search began from a low pose of N2O* that DFT had relaxed, and DFT also tried pulling that apart. DFT tried only the lowest few paths, and a lower one may exist. Moves between sites, of the spectators too, are taken to be faster than the step.", "known_errors": ["Against 15 barriers of small molecules on Ru, Rh, Ir and NiAl, derived from measurements (three are those of functionals that match molecular beams, one of them RPBE), the mean absolute error was 0.41 eV (46% of the mean size) in rev-vdW-DF2, 0.50 (55%) in r²SCAN+rVV10, 0.35 (39%) in optB88-vdW and 0.16 (18%) in RPBE. On average rev-vdW-DF2 put the 7 from the gas 0.56 eV (77%) too low, the 5 splittings on the surface 0.29 eV (31%) too low and the 3 recombinations 0.28 eV (22%) too high. In rev-vdW-DF2, 29 differences between them of over 0.2 eV (0.87 on average) were 58% off, and 86% had the right sign. So rev-vdW-DF2 missed our pass mark (0.2 eV and 25%, with differences under 50% off and 85% right in sign). RPBE met it. Trends between faces are barely tested. No measured case had a halogen, a precursor or a large ligand, or was on Mo or a silicide.", "That check is of clean faces. Among spectators only two values were checked, water's binding among O on Ru and CO's barrier to burning among O on Rh (with 0.44 of a layer, against the measured 0.5), and the mean absolute error was 0.18 eV (20% of the mean size) in rev-vdW-DF2, 0.33 (37%) in r²SCAN+rVV10, 0.18 (21%) in optB88-vdW and 0.27 (30%) in RPBE. These are too few for a pass.", "A lower arrangement may exist. A fragment that is no step's reactant has seldom had such a start.", "Of 161 random states and tops on covered faces, a search twice as long from another seed found one lower by over 0.1 eV for 29 (18%), by 1.12 eV at most, and only a higher one for 25. It found one for 1 of the 2 that had none.", "In 14 random cases with no spin in the narrower cells, VASP's r²SCAN+rVV10 gave the saddles' heights over their two ends within 0.008 eV of this program's on average (1.0% of their mean size), and 0.04 eV at worst."], "outcome": "The top is a saddle that was converged on DFT's forces, with a negative curvature along its mode. DFT relaxations from its two sides gave the structures before and after it. Those could stop at 0.05 eV/Å, so either may be a shelf and no true minimum.", "top_above_the_reactants_eV": {"covered": {"rev-vdW-DF2": 0.55, "r²SCAN+rVV10": 0.6, "optB88-vdW": 0.53, "RPBE": 0.54, "range": "0.07 eV, 13% of their mean size (0.07 eV without RPBE)"}}, "top_above_the_free_molecule_eV": {"covered": {"rev-vdW-DF2": -2.62, "r²SCAN+rVV10": -2.86, "optB88-vdW": -2.74, "RPBE": -1.16, "range": "1.70 eV, 72% of their mean size (0.24 eV without RPBE)", "signs": "agree"}}, "top_above_the_products_eV": {"covered": {"rev-vdW-DF2": 2.22, "r²SCAN+rVV10": 2.41, "optB88-vdW": 2.19, "RPBE": 2.31, "range": "0.22 eV, 10% of their mean size (0.22 eV without RPBE)"}}, "reaction_energy_eV": {"covered": {"rev-vdW-DF2": -1.68, "r²SCAN+rVV10": -1.82, "optB88-vdW": -1.66, "RPBE": -1.77, "range": "0.16 eV, 9% of their mean size (0.16 eV without RPBE)", "signs": "agree"}}, "entrance": "PET-MAD pressed the molecule through the layer onto the slab and lifted it off in several ways, and DFT relaxed only the highest point of the lowest one or two, with the height of its centre held and springs that keep its bonds from stretching far, which can raise it. A point whose layer then moved by over 0.8 Å is passed over, so the easiest way in may be lower. It lay 6.6 Å from the slab, and at -0.07 eV against the free molecule in rev-vdW-DF2. So no clear barrier over the gas was seen, but the potential may hide one further in. The layer moved by up to 0.3 Å in that relaxation, so a point further in may lie higher.", "rates": {"about": "By transition-state theory, at kT/h over the highest in free energy of the top and the two sides, with no tunnelling, diffusion or count of equivalent paths. Where two fragments meet, a constant is per site, and is to be multiplied by both coverages. The adsorbate's atoms vibrate harmonically on a rigid slab, with imaginary modes and those under 50 cm⁻¹ raised to that, which understates the entropy of what is loosely bound. They leave out the layer's own vibrations and the entropy of its arrangements.", "°C": [200, 300, 400], "forward": {"rev-vdW-DF2_zero_point_change_to_the_top_eV": -0.04, "rev-vdW-DF2_prefactor_over_the_top_at_300_°C_per_s": "8.8e+12", "log10_rate_constant_per_s": {"rev-vdW-DF2": [7.5, 8.5, 9.2], "r²SCAN+rVV10": [7.0, 8.1, 8.8], "optB88-vdW": [7.6, 8.6, 9.3], "RPBE": [7.6, 8.6, 9.3], "range": [0.6, 0.5, 0.5], "range_without_RPBE": [0.6, 0.5, 0.5]}}, "backward": {"rev-vdW-DF2_zero_point_change_to_the_top_eV": -0.03, "rev-vdW-DF2_prefactor_over_the_top_at_300_°C_per_s": "1.1e+13", "log10_rate_constant_per_s": {"rev-vdW-DF2": [-10.4, -6.3, -3.4], "r²SCAN+rVV10": [-12.4, -7.9, -4.8], "optB88-vdW": [-10.1, -6.0, -3.1], "RPBE": [-11.3, -7.0, -4.0], "range": [2.3, 1.9, 1.7], "range_without_RPBE": [2.3, 1.9, 1.7]}}, "from_the_gas": {"about": "Of an ideal gas that is trapped at every collision, and then either leaves or takes this step, on 15 sites a nm². It assumes a free way to where the path begins, which may be a ready hole in the layer, so the real chance may be orders of magnitude lower.", "collisions_per_site_and_s_at_10_Pa": [12000.0, 11000.0, 10000.0], "log10_chance_per_collision_if_the_way_in_is_free": {"rev-vdW-DF2": [0.0, 0.0, 0.0], "r²SCAN+rVV10": [0.0, 0.0, 0.0], "optB88-vdW": [0.0, 0.0, 0.0], "RPBE": [0.0, 0.0, 0.0], "range": [0.0, 0.0, 0.0], "range_without_RPBE": [0.0, 0.0, 0.0]}}}, "in_rev-vdW-DF2": {"apart": {"N2O*": "N to 3 Mo; N to 1 Mo; O to 1 Mo", "N*": "N to 3 Mo", "NO*": "N to 3 Mo; O to 1 Mo"}, "along_the_path": {"before": {"eV_against_the_top_on_the_structures_mesh": -0.55, "parting_N1–N2_Å": 1.35, "bonded": "N to 3 Mo; N to 1 Mo; O to 1 Mo"}, "top": {"eV_against_the_top_on_the_structures_mesh": 0.0, "parting_N1–N2_Å": 1.89, "bonded": "N to 3 Mo; N to 1 Mo; O to 1 Mo"}, "after": {"eV_against_the_top_on_the_structures_mesh": -1.61, "parting_N1–N2_Å": 2.69, "bonded": "N to 3 Mo (×2); O to 1 Mo"}}, "at_the_top": {"bonds_to_the_slab_Å": {"N1–Mo(s)": [1.95, 2.01, 2.14], "N2–Mo(s)": [2.08], "O3–Mo(s)": [2.09]}, "own_bonds_Å": {"N2–O3": 1.3}, "bader_charge_e": -1.83, "bader_charges_e": {"N1": -1.03, "N2": -0.15, "O3": -0.65}, "work_function_eV": {"the_layer_alone": 3.34, "with_it": 3.62}, "wavenumbers_cm-1": "279i 197 244 336 366 402 514 562 1043", "to_the_nearest_spectators_Å": ["N2–H(l) 2.34", "O3–H(l) 2.41", "O3–H(l) 2.72"], "structure_Å": "N1 0.00 0.00 1.08; N2 0.45 -1.68 1.84; O3 1.74 -1.66 1.95; Mo(s) -0.46 -1.77 -0.03; Mo(s) -1.51 0.80 0.03; Mo(s) 1.30 0.78 -0.14; Mo(s) 2.32 -1.89 -0.05; H(l) 0.89 -3.80 2.73; H(l) 3.40 -0.04 2.62; H(l) 3.81 -2.72 3.35"}}, "notes": ["Some of the clean face's values are from a cell of another width.", "The clean face's top is no saddle."], "doubts": ["Some of these results are doubtful; see the notes after them."], "notes_on_the_results": {"doubts": ["In rev-vdW-DF2 3 of 5 starts of N2O* didn't stay as they were. The lowest of those became N2* + O*, 1.79 eV below the given state, which may be short-lived.", "On PET-MAD 8 of 56 starts of N2O* broke up, so it may split where it reaches the slab, as most of those starts put it in a ready hole in the layer. Its state is only the lowest that stayed whole."]}, "run_times": ["a search for a fragment's layers with the learned potential PET-MAD (244 atoms): 8,285 s on 16 vCPUs (AMD EPYC).", "anneals by molecular dynamics, and relaxations with a learned potential, and not DFT (164 atoms): 132 s on one shared H100.", "relaxations with a learned potential, and not DFT (164 atoms): 2 s on one shared H100.", "rev-vdW-DF2 relaxation of a slab in our DFT code, 5 runs (164 atoms): 325 to 925 s each on 16 vCPUs (AMD EPYC, Intel Xeon).", "a run of our DFT code that needed more memory, 2 runs (164 to 167 atoms): 347 to 714 s each on 16 vCPUs (AMD EPYC, Intel Xeon).", "rev-vdW-DF2 single point on a slab in our DFT code, with a search for lower electronic states, 2 runs (164 to 167 atoms): 299 to 704 s each on 32 vCPUs (AMD EPYC, Intel Xeon).", "a search for a fragment's poses with the learned potential PET-MAD (103 atoms): 1,418 s on 16 vCPUs (Intel Xeon).", "a search for a step's saddles with the learned potential PET-MAD, 3 runs (103 to 167 atoms): 1,305 to 3,153 s each on 16 vCPUs (AMD EPYC, Intel Xeon).", "a search for a fragment's poses among spectators with the learned potential PET-MAD (167 atoms): 2,261 s on 16 vCPUs (AMD EPYC).", "rev-vdW-DF2 search for a saddle and its ends in our DFT code, with the learned potential PET-MAD choosing the steps, 3 runs (167 atoms): 1,528 to 3,121 s each on 16 vCPUs (AMD EPYC, Intel Xeon).", "rev-vdW-DF2 single point on a slab in our DFT code, with a search for lower electronic states, 2 runs (164 atoms): 218 to 1,869 s each on 16 vCPUs (Intel Xeon).", "r²SCAN+rVV10 single point on a slab in our DFT code, with a search for lower electronic states, 2 runs (164 to 167 atoms): 579 to 633 s each on 16 vCPUs (Intel Xeon).", "optB88-vdW single point on a slab in our DFT code, with a search for lower electronic states, 2 runs (164 to 167 atoms): 100 to 138 s each on 16 vCPUs (AMD EPYC).", "RPBE single point on a slab in our DFT code, with a search for lower electronic states, 2 runs (164 to 167 atoms): 93 to 348 s each on 16 vCPUs (AMD EPYC, Intel Xeon).", "rev-vdW-DF2 force constants of an adsorbate by finite differences in our DFT code (167 atoms): 849 s on 16 vCPUs (AMD EPYC)."]}